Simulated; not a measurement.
{"formula": "Cu2Al2TeSe3", "space_group": "C2", "property": "surface energy and band edges", "of": {"face": "(1 1 0)", "terminations": ["Te, with Al at 0.71 Å beneath it as cut", "Cu, with Se at 0.59 Å beneath it as cut"]}, "method": {"name": "r²SCAN on a slab, with HSE06 for the band edges that are marked so", "program": "dft", "known_error": "In our tests on ten faces, ionisation energies were on average 0.4 eV off in HSE06 and 0.8 in r²SCAN, and up to 1.1 and 1.7 too low (MgO), and seven faces' affinities 0.3 and 0.4 eV off on average, and up to 0.9 and 1.2; the surface energy is untested."}, "notes": ["The cut breaks 5.5 Cu–Te (2.55 Å), 2.8 Al–Se (2.43 Å) and 2.8 Cu–Se (2.44 Å) bonds per nm², for the two new faces together.", "The slab's two sides differ, so its energy and stress are their means, and any pair of numbers is in the order of the terminations.", "The slab is bare and stoichiometric. A learned potential (PET-OMat) chose its cut and starting positions, from which r²SCAN relaxed it, with its middle held. A reconstruction may have been missed.", "The values leave out spin–orbit coupling.", "The remaining notes are on the crystal's structure and ground state.", "r²SCAN puts Cu's and Ag's filled d levels too high, so such a compound's gap is typically 0.6 to 1.1 eV too narrow, and can close."], "caution": "Some of these results are doubtful; see the notes after them.", "structure": {"cell": {"a": 12.59, "b": 5.707, "c": 5.71, "beta": 116.33}, "sites": [["Cu", "4c", 0.1308, 0, 0.8678], ["Al", "4c", 0.1294, 0.5241, 0.3908], ["Te", "2a", 0, 0.2559, 0], ["Se", "2b", 0, 0.7636, 0.5], ["Se", "4c", 0.25, 0.2647, 0.746]], "relaxed_in": "r²SCAN", "starting_structure": "a calculated one from the Open Quantum Materials Database", "slab": {"atoms": 32, "thickness_A": 20.4, "surface_cell": {"a": 5.71, "b": 6.91, "gamma": 113.8}}}, "values": {"mean_surface_energy_J_per_m2": 0.45, "ionisation_energy_eV": [5.22, 5.14], "electron_affinity_eV": [3.84, 3.76], "ionisation_energy_hse06_eV": [5.78, 5.73], "electron_affinity_hse06_eV": [3.69, 3.63], "mean_tensile_surface_stress_averaged_over_directions_N_per_m": 0.2, "outer_atoms_move_out_from_slab_middle_A": [{"Te": 0.08}, {"Cu": -1.07}]}, "ground_state": {"method": "r²SCAN", "program": "dft", "energy_above_hull_meV_per_atom": 16, "magnetic_order": "none"}, "notes_on_the_results": {"notes": ["Relaxing forms new Cu–Cu bonds of 2.69 Å.", "It moves Cu atoms by up to 1.2 Å, so the values are of a face that has rearranged, and may no longer end as it was cut.", "Another cut of this face gives 0.47 J/m², as the mean of its two sides."]}, "run_times": {"this_property": ["The learned potential PET-OMat, first guess at the structure, which DFT may not use (8 atoms): 8 s on 4 vCPUs (AMD EPYC).", "The learned potential PET-OMat, screening and relaxations of candidate slabs, 3 runs (at most 128 atoms): from 49 s (1 face) to 4.5 min (15 faces) on 16 vCPUs (AMD EPYC), summing to 6.4 min.", "r²SCAN single point, 10 runs (12 k-points, cell with vacuum): from 23 s to 30 s (both of those: 32 atoms) on 16 vCPUs (AMD EPYC), summing to 4.2 min.", "r²SCAN single point, 9 runs: from 9 s (8 atoms, 60 k-points) to 40 s (24 atoms, 6 k-points, cell with vacuum) on 4 vCPUs (AMD EPYC), summing to 4.0 min.", "r²SCAN relaxation in a fixed cell, 2 runs (24 atoms, 9 k-points, cell with vacuum, 5 steps): 2.0 to 3.0 min each on 4 vCPUs.", "r²SCAN relaxation in a fixed cell, 6 runs (9 k-points, cell with vacuum): from 25 s (24 atoms, 5 steps) to 38 s (32 atoms, 5 steps) on 16 vCPUs (AMD EPYC), summing to 2.9 min.", "r²SCAN single point with band energies, 4 runs (32 atoms, 12 k-points, bands at 29 k-points, cell with vacuum): 56 to 65 s each on 16 vCPUs (AMD EPYC), summing to 4.0 min.", "r²SCAN single point with band energies, 2 runs (8 atoms, bands at 1 k-point): 16 s (48 k-points) and 18 s (75 k-points) on 4 vCPUs (AMD EPYC).", "HSE06 single point with band energies (8 atoms, 75 k-points, bands at 2 k-points): 34 s on 16 vCPUs (AMD EPYC).", "HSE06 single point, 4 runs (24 atoms, 6 k-points, cell with vacuum): 6.2 to 7.2 min each on 16 vCPUs (AMD EPYC), summing to 27 min.", "Together these used 13 vCPU-hours.", "These runs were for 4 cuts of its faces together."]}}